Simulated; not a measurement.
{"formula": "Sr3NiP2", "space_group": "Pnma", "property": "refractive index and optical absorption", "method": {"name": "r²SCAN+rVV10 by independent particles, moved to HSE06's gap, without excitons, local fields, phonons or spin–orbit coupling", "program": "dft"}, "caution": "Some of these results are doubtful; see the notes after them.", "structure": {"cell": {"a": 11.722, "b": 4.246, "c": 11.942}, "sites": [["Sr", "4c", 0.061, 0.25, 0.1228], ["Sr", "4c", 0.2071, 0.25, 0.8039], ["Sr", "4c", 0.3809, 0.25, 0.0538], ["Ni", "4c", 0.1258, 0.25, 0.3613], ["P", "4c", 0.2983, 0.25, 0.4817], ["P", "4c", 0.4634, 0.25, 0.8166]], "relaxed_in": "r²SCAN+rVV10", "starting_structure": "a calculated one from the Alexandria database"}, "values": {"refractive_index_at_589_nm": null, "onset_of_direct_absorption_at_1_per_μm_eV": null}, "ground_state": {"method": "r²SCAN+rVV10", "program": "dft", "energy_above_hull_meV_per_atom": 81, "magnetic_order": "none"}, "notes_on_the_results": {"notes": ["The unshifted direct gap is under 0.15 eV. The dipoles grow as one over that gap, and a shift doesn't shrink them, so the absorption near the edge can be far too high. So none of the figures in these notes is given as a value.", "Optical spectrum by independent particles, in the DFT code with r²SCAN+rVV10, without excitons, local fields, phonons or spin–orbit coupling. Every transition is moved up by 0.48 eV, which makes the least direct gap 0.56 eV, as in HSE06. That is also its band gap.", "The transition across r²SCAN+rVV10's least direct gap, at Γ, is forbidden or nearly so: its Kane energy 2|p|²/m is under 0.01 eV. The first one at that point whose mean Kane energy is 1 eV or more lies 1.84 eV higher.", "Averaged over polarisations, absorption reaches 1 per μm (10⁴ cm⁻¹) at 0.60 eV, which is 0.04 eV above the band gap of 0.56 eV, and 10 per μm at 1.42 eV. At 589 nm (2.10 eV) it is 25 per μm.", "Some polarisation reaches 1 per μm at 0.58 eV, and at 0.68 eV all of them do, a spread of 0.10 eV. By axis, it is first reached at 0.68 eV along a, 0.58 eV along b and 0.67 eV along c.", "Up to 8 eV, the mean ε₂, smoothed by 0.1 eV, has peaks of 11 at 2.5 eV, 8.8 at 3.4 eV and 9.2 at 4.2 eV.", "With the ions held, the mean permittivity is 12.55 in the static limit, for a long-wave index of 3.54 and a birefringence of 0.334. At 589 nm the mean refractive index is 3.32 (3.37 along a, 3.24 along b and 3.35 along c), with a birefringence of 0.127. That photon's energy lies above the direct gap, so the index there is the real part of a complex one, and can change fast with the wavelength. The mean index doesn't rise from 656 nm to 486, where it is 3.39 and 3.20, so it has no Abbe number.", "Sunlight (AM1.5G) offers 64.4 mA/cm² above the band gap of 0.56 eV, of which a film 500 nm thick on a mirror, with no reflection at its front, absorbs 62.4. With only the radiative loss of a perfect absorber with that gap, the film's efficiency would be 16.9%.", "The shift exceeds the gap that it corrects, so the strength of the absorption near the edge is uncertain.", "The remaining notes are on the crystal's structure and ground state.", "In r²SCAN+rVV10, a gap as narrow as this crystal's is often half the real one, or less."], "on_the_method": {"known_error": "Our tests don't cover a spectrum that fails its checks."}}, "run_times": {"this_property": ["HSE06 single point with band energies, 3 runs (24 atoms, 32 k-points): from 61 s (bands at 3 k-points) to 72 s (bands at 6 k-points) on 32 vCPUs (Intel Xeon), summing to 3.4 min.", "r²SCAN+rVV10 single point with independent-particle optics (24 atoms, 108 k-points, 304 bands, k·p interpolation between the k-points): 2.4 min on 16 vCPUs (Intel Xeon).", "r²SCAN+rVV10 single point with independent-particle optics (24 atoms, 108 k-points, 1 k-point for the optics, 110 empty bands): 80 s on 16 vCPUs (Intel Xeon).", "Together these used 2.8 vCPU-hours."]}}